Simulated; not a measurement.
{"property": "energy of a planar fault", "host": "GaN", "host_structure": "wurtzite", "fault": "I1 stacking fault on (0 0 0 1)", "condition": "2×10²⁰ free electrons per cm³", "series": ["The I1 stacking fault on (0 0 0 1) in wurtzite GaN, by free carriers"], "definition": "The energy is the excess over the perfect crystal, for each unit of the fault's area. The carriers have a uniform background of opposite charge in place of dopants, in the neutral crystal's lattice. The smearing weakens their binding, and a deep level can draw only on the carriers of this short cell.", "method": "r²SCAN, with plane waves and PAW, in a periodic cell of 38 atoms with no vacuum, and one fault in its 49 Å. The stacking defines the structure, so none was searched for. The atoms and the cell relaxed along the normal, keeping the threefold symmetry. The plane waves faded out smoothly about a cutoff of 510 eV, with Gaussian smearing of 0.1 eV, and energies are taken to zero width. It was relaxed on 16×16×1 (generalised) k-points, and its energy is on 32×32×2 (generalised). The DFT code's search for lower electronic states ran on each final structure, and included magnetic ones. HSE06, PBEsol and LDA repeated it as single points on r²SCAN's structures, at 480, 480 and 480 eV. The structures were scaled by 1.000 for PBEsol and 0.991 for LDA, which brings the pure host to that functional's own volume. HSE06 took the coarser mesh, and its energies add r²SCAN's change from that to the finer one. There is no spin–orbit coupling, and no vibration or temperature. Neighbours are listed out to 2.37 Å, or to 1.22 times the nearest one's distance if that is more.", "known_errors": "Against measured intrinsic, I2 and single Shockley faults in 20 semiconductors, the median error was 10% (6 mJ/m²) in r²SCAN, 11% in HSE06, 18% in PBEsol and 29% in LDA. r²SCAN missed by a factor of 1.7 to 4.6 in ZnO, where it was low, and in GaN, InN, BeO, ZnS and ZnSe, where it was high. Other stackings' energies weren't checked. Cells half as long again moved 14 faults' energies by 1.2 mJ/m² (0.5%) on average, and at most by 9 (2.5%). The effect of strain or of carriers hasn't been checked against measurements.", "fault_energy_mJ_per_m2": {"r2SCAN": 23.1, "HSE06": 32.3, "PBEsol": 18.6, "LDA": 16.9}, "agreement": "The methods agree on the sign. They span 15.4, or 68% of their mean size.", "at_the_fault_r2SCAN": {"energy_for_each_cell_of_the_plane_meV": 12.7, "area_of_that_cell_ang2": 8.78, "on_the_coarser_mesh_mJ_per_m2": 24.1, "expansion_along_the_normal_ang": 0.005, "layers_by_cubic_or_hexagonal_stacking": "hhhhhhhhhchhhhhhhhh", "nearest_inequivalent_atoms": [{"element": "N", "height_ang": -4.21, "stacking": "hexagonal", "neighbours_ang": "3 Ga at 1.946, 1 Ga at 1.952", "bader_charge_e": -1.67}, {"element": "Ga", "height_ang": -3.57, "stacking": "hexagonal", "neighbours_ang": "3 N at 1.946, 1 N at 1.952", "bader_charge_e": 1.66}, {"element": "N", "height_ang": -1.62, "stacking": "hexagonal", "neighbours_ang": "3 Ga at 1.946, 1 Ga at 1.952", "bader_charge_e": -1.66}, {"element": "Ga", "height_ang": -0.98, "stacking": "cubic", "neighbours_ang": "3 N at 1.946, 1 N at 1.955", "bader_charge_e": 1.66}, {"element": "N", "height_ang": 0.98, "stacking": "cubic", "neighbours_ang": "3 Ga at 1.947, 1 Ga at 1.955", "bader_charge_e": -1.66}, {"element": "Ga", "height_ang": 1.62, "stacking": "hexagonal", "neighbours_ang": "3 N at 1.947, 1 N at 1.953", "bader_charge_e": 1.65}, {"element": "N", "height_ang": 3.57, "stacking": "hexagonal", "neighbours_ang": "3 Ga at 1.946, 1 Ga at 1.953", "bader_charge_e": -1.67}, {"element": "Ga", "height_ang": 4.21, "stacking": "hexagonal", "neighbours_ang": "3 N at 1.946, 1 N at 1.953", "bader_charge_e": 1.66}]}, "perfect_crystal_r2SCAN": {"space_group": "P6_3mc (186)", "unstrained_cell_to_which_the_indices_refer": {"a_ang": 3.184, "b_ang": 3.184, "c_ang": 5.184, "alpha": 90.0, "beta": 90.0, "gamma": 120.0}, "bulk_modulus_at_fixed_shape_and_sites_GPa": 197, "unstrained_gap_eV": 2.37, "atoms": [{"element": "N", "neighbours_ang": "3 Ga at 1.946, 1 Ga at 1.953", "bader_charge_e": -1.67}, {"element": "Ga", "neighbours_ang": "3 N at 1.946, 1 N at 1.953", "bader_charge_e": 1.66}]}, "structure_r2SCAN": {"space_group": "R3m (160)", "cell_ang": [[3.184, 0.0, 0.0], [1.592, 2.757, 0.0], [-1.592, 0.919, 49.256]], "atoms_ang": ["Ga 0.000 0.000 -0.002", "N 1.592 2.757 1.951", "Ga 1.592 0.919 2.590", "N 1.592 0.919 4.543", "Ga 1.592 2.757 5.182", "N 1.592 2.757 7.135", "Ga 1.592 0.919 7.774", "N 1.592 0.919 9.727", "Ga 1.592 2.757 10.366", "N 1.592 2.757 12.319", "Ga 1.592 0.919 12.959", "N 1.592 0.919 14.911", "Ga 1.592 2.757 15.551", "N 1.592 2.757 17.504", "Ga 1.592 0.919 18.144", "N 1.592 0.919 20.096", "Ga 1.592 2.757 20.736", "N 1.592 2.757 22.689", "Ga 1.592 0.919 23.327", "N 1.592 0.919 25.282", "Ga 0.000 1.838 25.924", "N 0.000 1.838 27.876", "Ga 1.592 0.919 28.516", "N 1.592 0.919 30.469", "Ga 0.000 1.838 31.108", "N 0.000 1.838 33.061", "Ga 1.592 0.919 33.700", "N 1.592 0.919 35.653", "Ga 0.000 1.838 36.292", "N 0.000 1.838 38.246", "Ga 1.592 0.919 38.884", "N 1.592 0.919 40.838", "Ga 0.000 1.838 41.477", "N 0.000 1.838 43.430", "Ga 1.592 0.919 44.069", "N 1.592 0.919 46.022", "Ga 0.000 1.838 46.661", "N 0.000 1.838 48.614"]}, "run_times": ["r²SCAN relaxation of the perfect crystal, in the DFT code (4 atoms): 12 s on 8 vCPUs (AMD EPYC).", "r²SCAN relaxation of a fault, with single points of it and of the perfect crystal, in the DFT code (38 atoms): 364 s on 16 vCPUs (AMD EPYC).", "HSE06 single points on r²SCAN's structures, in the DFT code (38 atoms): 41 s on one H200.", "PBEsol search for the perfect crystal's volume, in the DFT code (4 atoms): 4 s on 8 vCPUs (AMD EPYC).", "PBEsol single points on r²SCAN's structures, in the DFT code (38 atoms): 121 s on 32 vCPUs (AMD EPYC).", "LDA search for the perfect crystal's volume, in the DFT code (4 atoms): 4 s on 8 vCPUs (AMD EPYC).", "LDA single points on r²SCAN's structures, in the DFT code (38 atoms): 123 s on 32 vCPUs (AMD EPYC)."]}